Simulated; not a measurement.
{"formula": "La4N2Br", "space_group": "R-3m", "property": "band gap", "method": {"name": "HSE06, without phonons or spin–orbit coupling", "program": "dft", "known_error": "In our tests HSE06 left no gap in two magnets that are measured to have one of about 1 eV or more."}, "notes": ["The calculation keeps the crystal's symmetry, so it could miss a gap that needs orbitals or charges to order, or atoms to pair.", "The remaining notes are on the crystal's structure and ground state.", "r²SCAN+rVV10 can give a metal moments that are too large, or that the real one lacks, and can choose the wrong order."], "structure": {"cell": {"a": 3.755, "c": 42.031}, "sites": [["La", "6c", 0, 0, 0.1226], ["La", "6c", 0, 0, 0.2764], ["N", "6c", 0, 0, 0.4215], ["Br", "3a", 0, 0, 0]], "relaxed_in": "r²SCAN+rVV10", "starting_structure": "a calculated one from the Alexandria database"}, "values": {"band_gap_eV": 0.0}, "ground_state": {"method": "r²SCAN+rVV10", "program": "dft", "energy_above_hull_meV_per_atom": 26, "band_gap_eV": 0.0, "magnetic_order": "antiferromagnetic"}, "run_times": {"this_property": ["HSE06 single point with band energies (14 atoms, 56 k-points, bands at 10 k-points, spin-polarised): 2.0 min on 32 vCPUs (Intel Xeon)."]}}